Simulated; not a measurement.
{"series": "Guests making the same hops into vacancies of amorphous W₃₉Si₂₃N₃₈, in which only the guest changes", "guest": "K", "host": "amorphous W₃₉Si₂₃N₃₈", "what": "One K atom on a site of W, hopping into a vacancy of that site's element beside it. A real glass needn't diffuse by vacancies, which can close up, above all when it's warm.", "method": "Plane-wave PAW DFT in our DFT code, in neutral cells at the host's own lattice, with a Gaussian smearing of 0.1 eV and no vibrational terms. r²SCAN relaxed the atoms to about 0.025 eV/Å, and ran climbing-image elastic bands to 0.06, at the one k-point (¼, ¼, ¼) and without the program's default test that a top has only one unstable direction. Its energies are single points with a search for lower electronic states, on a shifted 2×2×2 mesh, with a smooth cutoff centred on 510 eV, and are extrapolated to no smearing. PBEsol and RPBE have the same structures, scaled to the host's volume in that functional, with no relaxation or search of their own, so a very low barrier can come out negative. They start from r²SCAN's state, or for a foreign guest from V to Ni afresh, with a moment on it.", "search": "The learned potential PET-MAD-S 1.6 tried 24 random vacancies, each with up to three of its nearest like atoms. 21 stayed open at both ends of a hop with a barrier, and each took its easiest such hop. r²SCAN ran 12 of them for the host's own atom, and these are among those that it confirmed. So they aren't a fair sample of all its sites, and probably favour that atom over a guest. A guest starts from that atom's band. The potential also relaxed three bowed paths for it, and r²SCAN ran the lowest that went another way, if that was about as low. Other neighbours' hops, and the vacancy's way back round the guest, weren't tried.", "definitions": "The substitution energy is that of exchanging a host atom for the guest, with both elements as reservoirs. It and the binding count from any lower state to which the host relaxed once its atom was put back (host_settled_by_eV). A vacancy's formation energy is against its own element too. The binding is positive where the guest makes the vacancy cheaper to form. The barrier is the path's top over its start. The activation over the host's own atom is the guest's barrier, less that atom's on the same hop and less the binding. An element's reference is its crystal, relaxed in each functional: body-centred cubic K; body-centred cubic W. A rate is (kT/h) exp(−barrier/kT), with that prefactor assumed, for a guest that is already at the start. It ignores the hop back, and so is no rate of diffusion. Neighbours lie within 0.45 Å of the sum of the two covalent radii. Charges and volumes are Bader's, and are null where the program warned of unstable basins at or beside the guest, and for Be, whose charges proved erratic. Moments are Hirshfeld's, and in a host that is otherwise no magnet a small one on the cell alone may be an artefact. atoms_near lists those within 3.6 Å of the guest, by their x, y and z from it in Å. band is at the one k-point, and gives each image's distance of the guest from its start in Å, and its energy in eV. Of the other bands, an unfinished one was usually stopped as too high, so its top is no saddle, and one to no well ends under 0.05 eV below its top. band's_warnings are the program's own codes. estimated_change_at_a_relaxed_volume_eV comes from the pressures and the bulk modulus, and isn't included in any value.", "lab_check": "This sort of host hasn't been checked. In metallic glasses, changes between guests in the main method's mean activation over the host's own atom missed those in measured activation energies of diffusion by 105% of their size.", "known_errors": "Sites differ, and one guest's barriers in one host scatter by a median 60% of their mean. A missed path leaves a barrier too high. Twice as many bowed paths from another seed moved 48 barriers by a mean of 0.000 eV (0.0% of their mean size). Going from the one k-point to the mesh moved 1309 barriers of voids and vacancies by a mean of 0.05 eV (5% of their mean size), and a 3×3×3 mesh then moved 16 voids' barriers by a mean of 0.02 eV (1% of their mean size). VASP's r²SCAN, on the same structures, differed from 23 barriers by a mean of 0.005 eV (0.5% of their mean size). The test of a top's order left 13 voids' barriers unchanged, 12 of them in metallic glasses. Three more, in trial cells of nitrides, gave no comparison, as the repeat found a lower start. No larger cell was tried.", "the_host": {"cells": "3 periodic cells with no surface, chosen from four or five for a low energy and no strong Bragg peak, though so small a cell can be partly ordered or demixed. Learned potentials quenched them from the melt (NEP89, under 1 GPa, at about 7 and 30 K/ps), with springs to keep hot anions from pairing. The learned PET-MAD-S 1.6 annealed each briefly and kept whichever of 330 or more local disturbances, swaps of unlike atoms among them, lowered it, and r²SCAN relaxed it to about zero stress. Such a glass can still settle further, and a deposited film can be more porous, less pure or crystalline.", "atoms_in_a_cell": {"N": 43, "Si": 26, "W": 43}, "in_r²SCAN_without_spin": {"density_g_cm3": 10.99, "one_cell's_rough_bulk_modulus_GPa": 190, "states_at_the_Fermi_level_per_eV_and_atom": 0.27, "mean_Bader_charges_e": {"N": -1.89, "Si": 1.61, "W": 0.91}}}, "over_the_hops": {"on_W_sites": {"substitution_energy_eV": {"count": 4, "mean": {"r²SCAN": 2.51, "PBEsol": 2.61, "RPBE": 2.73}, "r²SCAN's_range": [0.23, 4.57], "r²SCAN's_standard_error": 1.13, "methods'_agreement_beyond_0.05_eV": {"on_each_member's_sign": {"agree": 4, "disagree": 0}, "on_each_pair's_order": {"agree": 6, "disagree": 0}}}, "binding_to_the_vacancy_eV": {"count": 2, "mean": {"r²SCAN": 0.18, "PBEsol": 0.07, "RPBE": 0.1}, "r²SCAN's_range": [-0.12, 0.47], "r²SCAN's_standard_error": 0.29, "methods'_agreement_beyond_0.05_eV": {"on_each_member's_sign": {"agree": 2, "disagree": 0}, "on_each_pair's_order": {"agree": 1, "disagree": 0}}}, "barrier_eV": null, "activation_over_the_host's_own_atom_eV": null}}, "hops": [{"hop": 1, "cell": 1, "between_sites_of": "W", "no_barrier": "From both sites the guest relaxed to within 1 Å of one place, so it makes no hop between them.", "doubts": ["Some of these results are doubtful; see the notes after them."], "substitution_energy_eV": {"r²SCAN": 0.91, "PBEsol": 1.03, "RPBE": 1.22}, "binding_to_the_vacancy_eV": {"r²SCAN": -0.12, "PBEsol": -0.41, "RPBE": -0.1}, "barrier_of_the_host's_own_atom_eV": {"r²SCAN": 1.34, "PBEsol": 1.42, "RPBE": 1.16}, "vacancy's_formation_energy_with_no_guest_eV": {"PBEsol": 0.91, "RPBE": 0.62}, "in_r²SCAN": {"with_no_vacancy": {"distance_from_the_site_Å": 0.5, "neighbours": {"N": {"count": 3, "shortest_Å": 2.34, "mean_Å": 2.49}, "Si": {"count": 4, "shortest_Å": 2.74, "mean_Å": 3.09}, "W": {"count": 11, "shortest_Å": 3.05, "mean_Å": 3.47}}, "charge_e": 0.66, "volume_Å³": 13.9, "moment_μB": 0.0}, "at_the_start": {"neighbours": {"N": {"count": 4, "shortest_Å": 2.44, "mean_Å": 2.67}, "Si": {"count": 3, "shortest_Å": 2.76, "mean_Å": 2.93}, "W": {"count": 9, "shortest_Å": 2.99, "mean_Å": 3.42}}, "charge_e": 0.67, "volume_Å³": 14.3, "moment_μB": 0.0, "atoms_near": "N 0.82 -2.28 -0.28; N -0.90 -0.24 -2.34; N -1.86 1.33 1.21; Si -0.72 1.53 -2.18; Si 2.29 1.37 0.89; W -0.14 -2.52 1.60; W -2.50 -0.56 1.69; N -3.00 -0.72 -0.43; W 1.89 -0.51 2.49; Si -2.35 -1.07 -1.94; W 1.07 2.92 -0.91; W -1.93 2.88 0.18"}}, "notes_on_the_results": {"doubts": ["At the start, a host atom lies over 1 Å from its place in the hop of the host's own atom."]}}, {"hop": 2, "cell": 1, "between_sites_of": "W", "no_barrier": "From both sites the guest relaxed to within 1 Å of one place, so it makes no hop between them.", "doubts": ["Some of these results are doubtful; see the notes after them."], "substitution_energy_eV": {"r²SCAN": 0.23, "PBEsol": 0.49, "RPBE": 0.46}, "binding_to_the_vacancy_eV": {"r²SCAN": 0.47, "PBEsol": 0.55, "RPBE": 0.3}, "barrier_of_the_host's_own_atom_eV": {"r²SCAN": 1.41, "PBEsol": 1.29, "RPBE": 1.21}, "in_r²SCAN": {"with_no_vacancy": {"distance_from_the_site_Å": 0.4, "neighbours": {"N": {"count": 6, "shortest_Å": 2.47, "mean_Å": 2.77}, "Si": {"count": 4, "shortest_Å": 2.8, "mean_Å": 3.16}, "W": {"count": 7, "shortest_Å": 3.04, "mean_Å": 3.44}}, "charge_e": 0.7, "volume_Å³": 14.9, "moment_μB": 0.0}, "at_the_start": {"neighbours": {"N": {"count": 4, "shortest_Å": 2.62, "mean_Å": 2.76}, "Si": {"count": 4, "shortest_Å": 2.99, "mean_Å": 3.29}, "W": {"count": 5, "shortest_Å": 2.97, "mean_Å": 3.23}}, "charge_e": 0.7, "volume_Å³": 16.1, "moment_μB": 0.0, "cell's_moment_μB": 0.1, "atoms_near": "N -1.85 1.45 -1.15; N 2.64 -0.40 0.40; N 0.41 -2.80 -0.14; N -1.01 2.34 1.37; W -0.27 0.83 2.84; Si -2.23 -0.50 1.93; W 2.65 -1.03 -1.42; W -0.86 0.88 -2.98; Si -1.46 2.87 -0.27; W 0.31 -2.32 -2.23; N -2.03 -2.19 1.31; Si -1.27 -3.11 -0.09; N -1.83 -2.34 -1.57; W 3.15 1.59 0.03; Si 1.59 1.78 -2.64"}}, "notes_on_the_results": {"doubts": ["At the start, a host atom lies over 1 Å from its place in the hop of the host's own atom."]}}, {"hop": 3, "cell": 2, "between_sites_of": "W", "no_barrier": "From both sites the guest relaxed to within 1 Å of one place, so it makes no hop between them.", "no_binding": "The guest's places with and without the vacancy are 1.6 Å apart, so the difference between two sites might count as binding.", "doubts": ["At the start, the guest lies over 1 Å from its place in the hop of the host's own atom."], "substitution_energy_eV": {"r²SCAN": 4.34, "PBEsol": 4.33, "RPBE": 4.49}, "barrier_of_the_host's_own_atom_eV": {"r²SCAN": 0.93, "PBEsol": 0.76, "RPBE": 0.6}, "vacancy's_formation_energy_with_no_guest_eV": {"r²SCAN": 1.03, "PBEsol": 1.45, "RPBE": 1.05}, "in_r²SCAN": {"with_no_vacancy": {"distance_from_the_site_Å": 0.5, "neighbours": {"N": {"count": 4, "shortest_Å": 2.47, "mean_Å": 2.72}, "Si": {"count": 4, "shortest_Å": 2.58, "mean_Å": 2.92}, "W": {"count": 10, "shortest_Å": 2.72, "mean_Å": 3.23}}, "charge_e": 0.56, "volume_Å³": 12.8, "moment_μB": 0.0}, "at_the_start": {"neighbours": {"N": {"count": 3, "shortest_Å": 2.6, "mean_Å": 2.76}, "Si": {"count": 4, "shortest_Å": 2.75, "mean_Å": 3.11}, "W": {"count": 11, "shortest_Å": 3.03, "mean_Å": 3.39}}, "charge_e": 0.64, "volume_Å³": 14.4, "moment_μB": 0.0, "atoms_near": "N 1.47 1.24 1.75; N -1.17 -0.58 2.33; Si -2.45 1.10 -0.61; N 0.35 2.03 -2.21; W 2.14 -0.71 2.02; Si 3.04 0.40 -0.29; W -0.64 -1.94 -2.34; W -0.97 0.66 -2.91; W 1.64 -2.57 -0.83; W -0.32 1.12 2.94; Si 1.59 -0.92 -2.73; W 0.89 2.99 1.09; Si -0.67 -3.23 -0.19; W -3.00 -0.21 1.69; W -1.81 2.81 1.05"}}}, {"hop": 4, "cell": 3, "between_sites_of": "W", "no_barrier": "From both sites the guest relaxed to within 1 Å of one place, so it makes no hop between them.", "no_binding": "The guest's places with and without the vacancy are 3.0 Å apart, so the difference between two sites would count as binding.", "doubts": ["At the start, the guest lies over 1 Å from its place in the hop of the host's own atom."], "substitution_energy_eV": {"r²SCAN": 4.57, "PBEsol": 4.58, "RPBE": 4.73}, "barrier_of_the_host's_own_atom_eV": {"r²SCAN": 2.19, "PBEsol": 2.25, "RPBE": 2.16}, "in_r²SCAN": {"with_no_vacancy": {"distance_from_the_site_Å": 0.2, "neighbours": {"N": {"count": 3, "shortest_Å": 2.37, "mean_Å": 2.63}, "Si": {"count": 4, "shortest_Å": 2.79, "mean_Å": 2.94}, "W": {"count": 9, "shortest_Å": 2.74, "mean_Å": 3.21}}, "charge_e": 0.57, "volume_Å³": 13.1, "moment_μB": 0.0}, "at_the_start": {"neighbours": {"N": {"count": 6, "shortest_Å": 2.46, "mean_Å": 2.62}, "Si": {"count": 5, "shortest_Å": 2.8, "mean_Å": 3.13}, "W": {"count": 7, "shortest_Å": 3.12, "mean_Å": 3.55}}, "charge_e": 0.74, "volume_Å³": 14.5, "moment_μB": 0.0, "atoms_near": "N 0.91 -1.94 1.21; N 2.52 0.42 -0.13; N -1.10 0.63 -2.22; N -2.61 0.25 0.21; N -0.24 0.32 2.68; N -0.95 2.63 -0.05; Si -0.30 2.22 -1.69; Si 0.10 -1.37 2.65; W -2.48 -1.11 -1.54; Si -2.51 1.95 0.25; W 2.81 -1.58 0.48; Si 1.67 -2.28 -1.63; N -1.69 -2.94 0.08; Si -0.26 -3.25 1.06; W 0.74 3.29 1.04; W 2.40 2.51 -0.89"}}}], "run_times": ["r²SCAN relaxations and elastic bands in our DFT code, for a hop into a vacancy, 4 runs (111 atoms): 34 to 45 s each on one H200.", "searches for lower electronic states, and single points in r²SCAN, PBEsol and RPBE, in our DFT code, 6 runs (111 to 112 atoms): 32 to 93 s each on one H200.", "a search for paths on the learned potential PET-MAD-S 1.6, 4 runs (111 atoms): 72 to 925 s each on 4 vCPUs (AMD EPYC, Intel Xeon).", "r²SCAN relaxations and elastic bands in our DFT code, for a hop into a vacancy, 4 runs (111 atoms): 20 to 28 s each on one H100.", "searches for lower electronic states, and single points in r²SCAN, PBEsol and RPBE, in our DFT code, 9 runs (111 to 112 atoms): 30 to 67 s each on one H100.", "r²SCAN relaxations in our DFT code, of a guest on the host's site, 4 runs (112 atoms): 129 to 306 s each on 8 vCPUs (AMD EPYC 9755).", "r²SCAN relaxation of an element's crystal in our DFT code, 2 runs (1 atoms): 8 to 9 s each on 8 vCPUs (AMD EPYC).", "PBEsol relaxation of an element's crystal in our DFT code, 2 runs (1 atoms): 7 s each on 8 vCPUs (AMD EPYC).", "RPBE relaxation of an element's crystal in our DFT code, 2 runs (1 atoms): 8 s each on 8 vCPUs (AMD EPYC)."]}